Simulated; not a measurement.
{"formula": "SrCaCdBr6", "space_group": "P-31c", "property": "refractive index and optical absorption", "method": {"name": "r²SCAN+rVV10 by independent particles, moved to HSE06's gap, without excitons, local fields, phonons or spin–orbit coupling", "program": "dft", "known_error": "In our tests on 54 crystals with direct gaps over 1.2 eV, it missed the refractive index measured below the gap by 3% on average, while Abbe numbers were about a quarter too high, and absorption near the edge was often only half the measured."}, "notes": ["The onsets rest on HSE06's gap, which is too narrow in such halides, and leave out excitons, which lower a real edge and so take back part of that error. In our tests on five, that gap lay from 1.5 eV under the measured edge of absorption to 0.3 above it.", "The remaining notes are on the crystal's structure and ground state.", "The gap of a halide in r²SCAN+rVV10 is typically 25 to 35% too narrow, by our tests."], "caution": "Some of these results are doubtful; see the notes after them.", "structure": {"cell": {"a": 7.183, "c": 13.148}, "sites": [["Sr", "2b", 0, 0, 0], ["Ca", "2c", "1/3", "2/3", 0.25], ["Cd", "2d", "2/3", "1/3", 0.25], ["Br", "12i", 0.0108, 0.3589, 0.628]], "relaxed_in": "r²SCAN+rVV10", "starting_structure": "a calculated one from the Alexandria database"}, "values": {"refractive_index_at_long_wavelengths": 1.82, "electronic_permittivity": 3.31, "refractive_index_at_589_nm": 1.86, "refractive_index_at_589_nm_by_polarisation": {"across c": 1.86, "along c": 1.85}, "birefringence_at_long_wavelengths": 0.013, "birefringence_at_589_nm": 0.014, "abbe_number": 30, "onset_of_direct_absorption_at_1_per_μm_eV": 4.78, "onset_above_band_gap_eV": 0.09, "onset_of_direct_absorption_at_10_per_μm_eV": 5.16, "direct_absorption_at_589_nm_per_μm": 0, "efficiency_of_an_ideal_solar_cell_0.5_μm_thick_by_direct_absorption_percent": 0.0}, "ground_state": {"method": "r²SCAN+rVV10", "program": "dft", "energy_above_hull_meV_per_atom": 34, "magnetic_order": "none"}, "notes_on_the_results": {"notes": ["Every transition is moved up by 0.65 eV, which makes the least direct gap 4.69 eV, as in HSE06. That is also its band gap.", "The transition across r²SCAN+rVV10's least direct gap, at Γ, is allowed: its Kane energy 2|p|²/m is 1.54 eV, as a mean over polarisations (0.00 across c and 4.6 along c). Another strong transition lies only 0.15 eV higher, and isn't counted.", "Some polarisation reaches 1 per μm at 4.70 eV, and at 4.84 eV all of them do, a spread of 0.14 eV. By axis, it is first reached at 4.84 eV across c and 4.70 eV along c.", "Up to 12 eV, the mean ε₂, smoothed by 0.1 eV, has peaks of 1.9 at 6.0 eV and 6.4 at 7.4 eV.", "Spin–orbit coupling, which is left out, narrows the band gap by 0.10 eV, and may move the onsets by as much."]}, "run_times": {"this_property": ["HSE06 single point with band energies (18 atoms, 12 k-points, bands at 2 k-points): 30 s on 16 vCPUs (Intel Xeon).", "r²SCAN+rVV10 single point with independent-particle optics (18 atoms, 48 k-points, 204 bands, k·p interpolation between the k-points): 2.5 min on 4 vCPUs (Intel Xeon).", "r²SCAN+rVV10 single point with independent-particle optics (18 atoms, 48 k-points, 1 k-point for the optics, 68 empty bands): 65 s on 4 vCPUs (Intel Xeon).", "Together these used 22 vCPU-minutes."]}}